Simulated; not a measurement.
{"formula": "AlSbTe3", "space_group": "P2_1/m", "property": "electric field gradients and quadrupole couplings", "method": {"name": "r²SCAN+rVV10", "program": "dft", "known_error": "In our tests on 74 crystals, 83 quadrupole couplings of various elements lay typically 10% from the measured ones, and within 25% four times in five, though small ones can be far off."}, "notes": ["The gradients are for atoms at rest. Vzz is the tensor's principal value of largest size. A coupling is the size of eQVzz/h, for the isotope's tabulated quadrupole moment Q (Stone, IAEA, INDC(NDS)-0833, 2021). A site's number counts its element's sites in the structure's order.", "Spin–orbit coupling is left out, which can move the gradients at and beside Sb and Te. In our tests it moved some heavy elements' by next to nothing, and Bi's in Bi₂Se₃ by over half.", "The remaining notes are on the crystal's structure and ground state.", "Without spin–orbit coupling, a narrow gap in r²SCAN+rVV10 of a compound of Sb, Te, Hg or Tl can be too wide as well as too narrow."], "caution": "Some of these results are doubtful; see the notes after them.", "values": {"sites": {"Al": {"Vzz_1e21_V_per_m2": -1.65, "asymmetry": 0.07, "isotope": "27Al", "quadrupole_coupling_size_MHz": 5.83, "highest_NQR_line_MHz": 1.75}, "Sb": {"Vzz_1e21_V_per_m2": 4.95, "asymmetry": 0.23, "Vzz_axis": "towards a neighbouring Te", "isotope": "121Sb", "quadrupole_coupling_size_MHz": 65.0, "highest_NQR_line_MHz": 19.3}, "Te1": {"Vzz_1e21_V_per_m2": -10.8, "asymmetry": 0.32}, "Te2": {"Vzz_1e21_V_per_m2": -6.39, "asymmetry": 0.92}, "Te3": {"Vzz_1e21_V_per_m2": 18.2, "asymmetry": 0.69}}}, "structure": {"cell": {"a": 8.065, "b": 4.054, "c": 10.854, "beta": 92.08}, "sites": [["Al", "2e", 0.046, 0.25, 0.3838], ["Sb", "2e", 0.2884, 0.25, 0.9284], ["Te", "2e", 0.4933, 0.25, 0.1766], ["Te", "2e", 0.7756, 0.25, 0.521], ["Te", "2e", 0.9976, 0.25, 0.1515]], "relaxed_in": "r²SCAN+rVV10", "starting_structure": "a calculated one from the Alexandria database"}, "ground_state": {"method": "r²SCAN+rVV10", "program": "dft", "energy_above_hull_meV_per_atom": 113, "magnetic_order": "none"}, "notes_on_the_results": {"notes": ["By Löwdin's projections, Sb's p orbital along the axis of Vzz holds 0.89 electrons, and the two across it 0.90 each on average. These counts move charge from anions to cations, so they compare only between sites with like neighbours, and to about 0.03 electron. In our tests an imbalance of under 0.2 electron followed the gradient poorly.", "Where the asymmetry is near 1, Vzz's sign and axis say little.", "The remaining notes are on the crystal's structure and ground state.", "Spin–orbit coupling takes the ground state's density of states at the Fermi level from 0.00 to 0.05 per eV per atom."]}, "run_times": {"this_property": ["r²SCAN+rVV10 single point with electric field gradients (10 atoms, 120 k-points): 10 s on 16 vCPUs (AMD EPYC).", "r²SCAN+rVV10 single point (10 atoms, 120 k-points): 14 s on 16 vCPUs (AMD EPYC).", "Together these used 6.4 vCPU-minutes."]}}